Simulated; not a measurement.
{"material": "amorphous As₂₂Te₆₆Se₁₂", "nominal_atomic_percent": {"As": 22.0, "Se": 12.0, "Te": 66.0}, "how_its_cells_were_made": "A learned potential (a NEP) cooled 6 melts of about 100 atoms (starting temperature 1200 K) at 0.7 K/ps, under 0.3 GPa, and another, PET-MAD, annealed them. VASP, in r²SCAN+rVV10 without spin, then relaxed each glass's atoms and volume at 0 K. The melts were cooled under a load, which was chosen to bring six trial glasses near their measured densities. So fast a quench leaves more disorder than a real glass has, and the composition may really crystallise or unmix.", "cell": "Number 1 of 6. One cell's values scatter about the glass's.", "atoms_in_the_cell": {"As": 22, "Se": 12, "Te": 66}, "structure": {"method": "A learned potential's quench, last relaxed in r²SCAN+rVV10 by our DFT code.", "cubic_cell_side_angstrom": 15.022, "positions_angstrom": {"As": [[3.24, 3.48, 13.23], [6.53, 1.47, 12.13], [1.97, 7.32, 12.21], [8.54, 3.81, 3.22], [12.66, 13.27, 13.74], [0.09, 11.49, 11.04], [13.82, 13.24, 7.97], [4.14, 8.21, 4.26], [13.73, 10.71, 4.13], [10.79, 0.07, 1.5], [6.32, 8.9, 11.76], [3.94, 11.2, 7.84], [12.0, 4.36, 2.94], [0.93, 14.82, 10.32], [3.03, 9.95, 14.24], [5.65, 2.99, 8.83], [4.63, 8.86, 1.85], [7.22, 11.07, 6.14], [4.62, 14.68, 8.17], [13.81, 13.57, 10.42], [8.26, 9.91, 4.19], [8.13, 9.66, 0.41]], "Se": [[10.95, 0.58, 3.82], [6.7, 10.4, 13.61], [1.53, 8.04, 14.48], [13.57, 12.99, 4.64], [2.05, 12.87, 11.28], [4.83, 11.38, 5.6], [7.59, 2.42, 10.23], [3.94, 1.38, 9.69], [10.4, 4.17, 4.76], [7.86, 1.5, 3.62], [10.08, 3.39, 1.42], [10.01, 8.64, 14.32]], "Te": [[8.32, 2.28, 13.92], [5.68, 2.63, 1.07], [10.46, 10.11, 5.62], [11.5, 14.61, 7.6], [8.54, 5.3, 12.42], [5.16, 5.52, 10.65], [1.59, 7.84, 3.62], [4.14, 13.05, 1.09], [0.19, 1.52, 4.55], [14.65, 4.9, 9.42], [8.61, 7.68, 11.01], [11.36, 6.9, 2.8], [2.8, 9.86, 11.62], [13.1, 10.71, 7.92], [5.17, 6.91, 13.05], [7.79, 13.42, 5.2], [9.4, 12.81, 1.53], [5.21, 12.82, 11.22], [11.29, 7.28, 7.11], [0.19, 0.98, 12.56], [3.3, 13.87, 3.96], [10.69, 1.25, 12.82], [6.27, 1.33, 6.84], [14.94, 4.33, 0.73], [10.21, 12.24, 13.99], [9.45, 13.97, 9.82], [1.51, 11.97, 0.1], [13.89, 7.44, 6.0], [14.18, 11.01, 13.56], [14.03, 4.86, 5.1], [12.1, 10.42, 10.44], [11.96, 4.08, 12.55], [2.39, 14.7, 6.67], [2.61, 0.95, 13.82], [12.55, 1.44, 9.82], [12.95, 2.61, 14.76], [2.32, 2.62, 5.95], [14.58, 7.68, 11.0], [2.68, 5.33, 9.19], [8.01, 4.42, 7.15], [10.75, 13.09, 4.96], [6.47, 11.45, 9.15], [3.77, 4.52, 0.55], [14.66, 2.33, 8.19], [7.53, 14.0, 12.21], [9.43, 11.21, 9.94], [2.0, 4.92, 4.01], [4.58, 8.74, 8.46], [2.0, 7.79, 7.87], [5.81, 11.17, 2.32], [5.35, 2.09, 3.89], [6.88, 7.47, 1.29], [1.37, 10.81, 6.62], [10.56, 3.12, 8.44], [12.73, 10.53, 1.68], [1.72, 0.64, 2.45], [13.21, 13.93, 1.17], [13.58, 7.91, 1.52], [4.71, 5.67, 4.49], [11.59, 5.5, 9.36], [12.88, 6.75, 13.0], [0.86, 4.59, 13.13], [7.83, 7.13, 7.44], [9.76, 6.18, 14.99], [1.47, 10.84, 3.82], [7.69, 7.37, 4.62]]}}, "density": {"method": "The volume that VASP's r²SCAN+rVV10 gave after the learned potential's quench.", "known_error": "It was about 4% under the measured density in 32 chalcogenide glasses and films.", "g_per_cm3": 5.4}, "thermal_conductivity": {"method": "Calculated by the harmonic theory of Allen and Feldman, in r²SCAN+rVV10 without spin, by our plane-wave PAW DFT code. That relaxed the cell's atoms again at its volume, to 0.003 eV/Å, and found its force constants by perturbation theory, at 300 eV and Γ. They were interpolated to 4×4×4 wavevectors. The long-ranged forces of the Born charges are left out in this cell, where the filled and empty levels at that k-point, which may be a defect's, lie within 0.5 eV, and the levels there are smeared by 0.05 eV. A mode's diffusivity sums its couplings to the others by the heat flux, and we gave that sum's delta function a Gaussian's standard deviation of 0.28 meV, which is four spacings of the lower half of the modes. The modes have Bose–Einstein statistics, and the structure is frozen at every temperature. Anharmonicity, the long free paths of sound waves, any electrons' heat and a film's interfaces are left out.", "known_error": "It usually reads low, and it failed its check on changes. For about 35 chalcogenide glasses and films at room temperature, it gave a median of about 0.75 of the measured value, and 0.6 to 1.15 for eight in ten. Most bulk selenides read about 0.7, as did Ge₂Sb₂Te₅, the best-measured film, while one laboratory's films and two Te-rich glasses mostly read high. It followed the changes among bulk Ge–Ga–Se glasses, but among like tellurides it did worse than assuming none. Other temperatures are unchecked, and many such glasses soften or crystallise below 600 K.", "cautions": ["Some of these results are doubtful; see the notes after them."], "at_300_k_w_per_m_k": 0.143, "along_x_y_and_z_at_300_k_w_per_m_k": [0.157, 0.145, 0.128], "by_temperature_w_per_m_k": {"100 K": 0.136, "150 K": 0.14, "200 K": 0.142, "250 K": 0.143, "300 K": 0.143, "400 K": 0.144, "500 K": 0.144, "600 K": 0.144}, "notes_on_the_results": {"cautions": ["In this cell, some interpolated modes away from Γ are imaginary, and are left out."]}}, "run_times": ["r²SCAN+rVV10 relaxation, perturbation theory and Allen–Feldman sums in our DFT code (100 atoms): 3,369 s on 16 vCPUs (AMD EPYC)."]}